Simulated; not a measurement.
{"formula": "RbTlThBr6", "space_group": "P-31c", "property": "band gap", "method": {"name": "HSE06, without phonons or spin–orbit coupling, but for the values that name the coupling", "program": "dft", "known_error": "In our tests on ten halides of Tl or Pb, HSE06 without spin–orbit coupling missed the measured gap by 0.3 eV on average, either way."}, "notes": ["The change that spin–orbit coupling makes to the gap is from HSE06 made self-consistent with it.", "In our tests on five halides of Tl or Pb, HSE06's gap with the coupling was 0.4 to 1.0 eV narrower than the measured one."], "values": {"band_gap_eV": 4.52, "gap_type": "direct", "valence_top_at": "Γ", "conduction_bottom_at": "Γ", "least_direct_gap_eV": 4.52, "band_gap_with_spin_orbit_eV": 4.28, "gap_type_with_spin_orbit": "indirect", "least_direct_gap_with_spin_orbit_eV": 4.33}, "structure": {"cell": {"a": 8.256, "c": 12.352}, "sites": [["Rb", "2c", "1/3", "2/3", 0.25], ["Tl", "2b", 0, 0, 0], ["Th", "2d", "2/3", "1/3", 0.25], ["Br", "12i", 0.0521, 0.3807, 0.6194]], "relaxed_in": "r²SCAN+rVV10", "starting_structure": "a calculated one from the Alexandria database"}, "ground_state": {"method": "r²SCAN+rVV10", "program": "dft", "energy_above_hull_meV_per_atom": 67, "band_gap_eV": 3.89, "band_gap_with_spin_orbit_eV": 3.71, "magnetic_order": "none"}, "notes_on_the_results": {"notes": ["The conduction bands are as low at M, to within 0.01 eV."]}, "run_times": {"this_property": ["HSE06 single point with band energies, 2 runs (18 atoms): 9 s (2×2×2 k-mesh, bands at 1 k-point) and 20 s (12 k-points, bands at 3 k-points) on 16 vCPUs (AMD EPYC).", "HSE06+SOC single point with band energies (18 atoms, 2×2×2 k-mesh, bands at 1 k-point): 33 s on 32 vCPUs (AMD EPYC).", "Together these used 25 vCPU-minutes."]}}